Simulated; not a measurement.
{"formula": "AgBiCr2O8", "space_group": "I-4", "property": "point defect", "of": {"defect": "Sr on Ag's site"}, "method": {"name": "HSE06 supercell at one k-point, with the atoms held where r²SCAN left them after a search in PBEsol, and corrected for its size", "program": "VASP 6.6.1, with our DFT code for the band gap and the permittivities, and pydefect 0.10.1 for the correction"}, "notes": ["Charges from +1 to −1 were calculated, in a supercell of 60 atoms whose images lie 9.9 Å apart. There, at one mean-value k-point, away from Γ, VASP relaxed ten defect structures with PBEsol, and then, with r²SCAN, the best at each charge that the defect held. A relaxation stops, often at its first step in the second functional, once it is predicted to gain under 4 meV more in the first or 8 meV in the second, and that gain is counted. One that runs out of steps may have up to 50 meV left. The size correction (after Kumagai and Oba) uses a static permittivity taken as 139 to over 200 by axis. In our DFT code's perturbation theory with r²SCAN a polar vibration is imaginary, at 24i cm⁻¹, so the crystal has no static permittivity of its own, and that vibration is taken as real and very soft.", "Only the nearest neighbours are listed, so longer bonds may be left out.", "In such a compound of Bi and Cr, HSE06's gap may be too wide as well as too narrow, and the levels' depths err with it.", "The remaining notes are on the crystal's structure and ground state.", "The gap in r²SCAN is typically 20 to 30% too narrow, by our tests.", "With spin–orbit coupling a gap in r²SCAN is usually too narrow, so it needn't be nearer the real one than the gap without."], "caution": "Some of these results are doubtful; see the notes after them.", "structure": {"cell": {"a": 5.069, "c": 11.626}, "sites": [["Ag", "2a", 0, 0, 0], ["Bi", "2c", 0, 0.5, 0.25], ["Cr", "2b", 0, 0, 0.5], ["Cr", "2d", 0, 0.5, 0.75], ["O", "8g", 0.1232, 0.2398, 0.4201], ["O", "8g", 0.1295, 0.7435, 0.8259]], "relaxed_in": "r²SCAN", "starting_structure": "a measured one from the Crystallography Open Database"}, "values": {"host_band_gap_eV": 2.54, "stable_charges": null, "transition_levels": [{"charges": "+1/0", "above_valence_band_eV": null, "below_conduction_band_eV": null}]}, "ground_state": {"method": "r²SCAN", "program": "our DFT code", "energy_above_hull_meV_per_atom": 0, "magnetic_order": "none"}, "notes_on_the_results": {"notes": ["By its imaginary polar vibration the perfect crystal would distort at 0 K, and these numbers are for the undistorted form.", "VASP then ran HSE06 on two of the defect's structures and on the perfect cell, with the atoms held. Those are the states that were stable in r²SCAN or might become so, and the hybrid hasn't tested any other charge. The valence-band top is the perfect cell's highest level, moved by r²SCAN's step from its k-point to the true top, and the gap of 2.5 eV is HSE06's by our DFT code. These values leave out spin–orbit coupling, which narrows the ground state's gap by 0.21 eV.", "The study in r²SCAN has these doubts. An electron traps itself beside it by 0.33 eV, and in the perfect crystal by 0.32 eV, so the defect hardly binds it, and the energy and levels at a charge of 0 aren't counted. The hybrid ran only on its structures, so a level beside a charge of 0 isn't settled here either.", "As the Fermi level rises through the gap, the defect's charge seems to go from +1 to 0. (+1/0) isn't settled, and came out 1.68 eV above the valence-band top and 0.86 eV below the conduction-band bottom. No negative state was found to be stable in the gap (but no starting structure put a second electron into the first one's distortion).", "Counting from the valence-band top, the study from r²SCAN's energies, in the same gap, has (+1/0) at 2.21 eV. That study's energy at a charge of 0 isn't plain r²SCAN's, whose self-interaction tends to spread a carrier. The trapped electron's energy is taken from its orbital, as calculated in the same structure without that carrier. Not all of that study's levels are settled.", "At a charge of +1, it has 8 O at 2.54 to 2.57 Å, where Ag had 8 O at 2.50 Å. At a charge of 0, with one unpaired electron and 82% of the atoms' spin on one Cr, it has 8 O at 2.53 Å, where Ag had 8 O at 2.50 Å.", "At a charge of 0, HSE06 leaves a force of 1.0 eV/Å, net of any in the perfect cell, on an atom, so that state might gain up to some tenths of an eV by relaxing. With self-interaction taken out, the study in r²SCAN traps an electron 0.33 eV from the conduction-band bottom, at a charge of 0. Methods can differ by half an eV or more on such a carrier, even on one structure.", "At a charge of −1 the extra electrons spread widely from each of the search's usual starting structures that settled in PBEsol, whose conduction band lies too low. So four distorted starting structures were relaxed again at a k-point where that band lies 0.06 eV higher. None gave a settled structure with those electrons localised in the gap. A DX centre isn't ruled out."], "on_the_method": {"known_error": "Twenty donors' levels were 0.13 eV from measured ones on average, but the eight deeper than 0.1 eV were 0.3 off and the worst 1.2."}}, "run_times": {"this_property": ["Our DFT code, r²SCAN single point (12 atoms, 75 k-points): 8 s on 4 vCPUs (Intel Xeon).", "Our DFT code, HSE06 single point with band energies (12 atoms, 75 k-points, bands at 5 k-points): 2.1 min on 16 vCPUs (Intel Xeon).", "Our DFT code, r²SCAN single point with band energies (12 atoms, 128 k-points, bands at 4 k-points): 11 s on 4 vCPUs (Intel Xeon).", "Our DFT code, r²SCAN DFPT Γ-point phonons, permittivity and Born charges with their ground state (12 atoms, 128 k-points, further k-points of its own for the field's response): 30 s on 16 vCPUs (AMD EPYC).", "Our DFT code, r²SCAN DFPT Γ-point phonons with their ground state (12 atoms, 432 k-points): 62 s on 16 vCPUs (AMD EPYC).", "pydefect, finite-size charge corrections, 16 runs: 2 to 4 s each on 4 vCPUs, summing to 42 s.", "Its runs, timed or not, include those on the perfect crystal, and the semilocal search for the defect's structures."]}}